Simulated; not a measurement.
{"formula": "Fe2RhO6", "space_group": "P4_2/mnm", "property": "magnetic moments under pressure", "method": {"name": "r²SCAN+U (U = 2.5 eV on Fe), from cells of slightly less and more volume with the shape and atoms relaxed, at 0 K", "program": "dft", "known_error": "In our tests of r²SCAN on three strongly magnetic metals, the net moment's fall with pressure was within 12% of the measured one in two of them, but three times too small in YFe₂, and in 29 crystals whose d ln m/d ln V was 1 or more, another meta-GGA found no magnetic order in half, and typically differed by a factor of two in the rest."}, "notes": ["The remaining notes are on the crystal's structure and ground state.", "r²SCAN+U can choose the wrong magnetic order, or give one to a crystal that really has none."], "caution": "The crystal's structure or ground state is in some doubt; see the notes after the results.", "structure": {"cell": {"a": 4.478, "c": 9.114}, "sites": [["Fe", "4e", 0, 0, 0.3342], ["Rh", "2a", 0, 0, 0], ["O", "4f", 0.2998, 0.2998, 0], ["O", "8j", 0.3041, 0.3041, 0.3328]], "relaxed_in": "r²SCAN+U (U = 2.5 eV on Fe)", "starting_structure": "a calculated one from the Alexandria database"}, "values": {"log_moment_slope_with_log_volume": 0.44, "hydrostatic_bulk_modulus_GPa": 201}, "ground_state": {"method": "r²SCAN+U", "program": "dft", "energy_above_hull_meV_per_atom": 108, "magnetic_order": "ferrimagnetic"}, "notes_on_the_results": {"notes": ["With 2% less and more volume (steps of 0.02 in ln V), and the shape and atoms relaxed, in the same magnetic order, the pressure changes by +4.21 and −3.82 GPa, which is a bulk modulus of 201 GPa. Each 1% of volume changes a by 0.40% and c by 0.20%.", "The integral of the spin density's size, which is 1.06 μB per atom, changes by −0.89% when squeezed and by +0.88% when stretched, so d ln m/d ln V is 0.44. The net moment doesn't change.", "The remaining notes are on the crystal's structure and ground state.", "The crystal comes out as a metal with its U, which suits insulators: a U favours moments, and an order of charges or orbitals that would open a gap can be missed.", "The ground state leaves out spin–orbit coupling, which is strong on Rh, and can change or remove the moments, and with them the order and any gap."]}, "run_times": {"this_property": ["r²SCAN+U relaxation in a fixed cell, 5 runs (18 atoms, 486 k-points, spin-polarised): from 23 s (1 step) to 87 s (4 steps) on 16 vCPUs, summing to 3.4 min."]}}